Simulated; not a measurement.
{"series": "Responses to fields and strains: Al0.67Sc0.33N with 3n Mg on cation sites and n anion vacancies, in a cell of 48 formula units, stress-free", "what_changes": "the number n", "about": "These values are gathered from the members' own records, and the series may have further members that aren't given here. A pair of members is compared in the methods that have both. The methods disagree on it if two put it in opposite orders, each by more than any stated margin, and it's otherwise too close to tell if one is within that margin. Signs are counted likewise. A percentage is null where the mean size is within the margin. Agreement between methods doesn't show that they're right.", "quantities": [{"quantity": "the wurtzite phase's static permittivity along c", "methods_and_checks": ["DFT, for one domain at 0 K, from structures that the learned potential PET-MAD proposed. Each functional has its own relaxations. Against measurements, the static permittivity of stress-free cells in r²SCAN+rVV10 had errors of −35 to +15% (9 values) in AlN and its alloys."], "members": [{"member": "n = 0 (Al32Sc16N48)", "r²SCAN+rVV10": 12.93, "r²SCAN": 12.89, "PBEsol": 13.91, "LDA": 13.76, "HSE06": 12.78}, {"member": "n = 1 (Al29Sc16Mg3N47)", "r²SCAN+rVV10": 13.4, "r²SCAN": 13.33, "PBEsol": 14.56, "LDA": 14.45, "HSE06": 13.15}, {"member": "n = 2 (Al26Sc16Mg6N46)", "r²SCAN+rVV10": 14.88, "r²SCAN": 14.82, "PBEsol": 16.3, "LDA": 16.24, "HSE06": 14.58}, {"member": "n = 3 (Al23Sc16Mg9N45)", "r²SCAN+rVV10": 14.98, "r²SCAN": 13.33, "HSE06": 16.63}], "agreement": {"margin": 0.05, "all methods": {"on_each_member's_sign": {"agree": 4, "disagree": 0}, "on_each_pair's_order": {"agree": 4, "disagree": 1, "too_close_to_tell": 1}}, "r²SCAN against r²SCAN+rVV10": {"on_each_member's_sign": {"agree": 4, "disagree": 0}, "on_each_pair's_order": {"agree": 4, "disagree": 1, "too_close_to_tell": 1}, "mean_difference": -0.455, "mean_absolute_difference_as_percent_of_the_mean_size": 3.2, "mean_absolute_difference_in_changes_between_members_as_percent_of_their_mean_size": 63.4}, "HSE06 against r²SCAN+rVV10": {"on_each_member's_sign": {"agree": 4, "disagree": 0}, "on_each_pair's_order": {"agree": 6, "disagree": 0}, "mean_difference": 0.237, "mean_absolute_difference_as_percent_of_the_mean_size": 4.2, "mean_absolute_difference_in_changes_between_members_as_percent_of_their_mean_size": 78.0}, "PBEsol against r²SCAN+rVV10": {"on_each_member's_sign": {"agree": 3, "disagree": 0}, "on_each_pair's_order": {"agree": 3, "disagree": 0}, "mean_difference": 1.19, "mean_absolute_difference_as_percent_of_the_mean_size": 8.6, "mean_absolute_difference_in_changes_between_members_as_percent_of_their_mean_size": 22.6}, "LDA against r²SCAN+rVV10": {"on_each_member's_sign": {"agree": 3, "disagree": 0}, "on_each_pair's_order": {"agree": 3, "disagree": 0}, "mean_difference": 1.08, "mean_absolute_difference_as_percent_of_the_mean_size": 7.9, "mean_absolute_difference_in_changes_between_members_as_percent_of_their_mean_size": 27.2}}}, {"quantity": "the wurtzite phase's e33, in C/m²", "methods_and_checks": ["DFT, for one domain at 0 K, from structures that the learned potential PET-MAD proposed. Each functional has its own relaxations. Against measurements, the constants e of stress-free cells in r²SCAN+rVV10 had errors of −13 to +24% (14 values) in AlN and its alloys."], "members": [{"member": "n = 0 (Al32Sc16N48)", "r²SCAN+rVV10": 2.52, "r²SCAN": 2.41, "PBEsol": 2.69, "LDA": 2.85, "HSE06": 2.53}, {"member": "n = 1 (Al29Sc16Mg3N47)", "r²SCAN+rVV10": 2.67, "r²SCAN": 2.56, "PBEsol": 2.86, "LDA": 3.05, "HSE06": 2.66}, {"member": "n = 2 (Al26Sc16Mg6N46)", "r²SCAN+rVV10": 2.81, "r²SCAN": 2.69, "PBEsol": 3.08, "LDA": 3.3, "HSE06": 2.75}, {"member": "n = 3 (Al23Sc16Mg9N45)", "r²SCAN+rVV10": 2.91, "r²SCAN": 2.7, "HSE06": 3.29}], "agreement": {"margin": 0.015, "all methods": {"on_each_member's_sign": {"agree": 4, "disagree": 0}, "on_each_pair's_order": {"agree": 5, "disagree": 0, "too_close_to_tell": 1}}, "r²SCAN against r²SCAN+rVV10": {"on_each_member's_sign": {"agree": 4, "disagree": 0}, "on_each_pair's_order": {"agree": 5, "disagree": 0, "too_close_to_tell": 1}, "mean_difference": -0.137, "mean_absolute_difference_as_percent_of_the_mean_size": 5.0, "mean_absolute_difference_in_changes_between_members_as_percent_of_their_mean_size": 23.7}, "HSE06 against r²SCAN+rVV10": {"on_each_member's_sign": {"agree": 4, "disagree": 0}, "on_each_pair's_order": {"agree": 6, "disagree": 0}, "mean_difference": 0.08, "mean_absolute_difference_as_percent_of_the_mean_size": 4.2, "mean_absolute_difference_in_changes_between_members_as_percent_of_their_mean_size": 102.3}, "PBEsol against r²SCAN+rVV10": {"on_each_member's_sign": {"agree": 3, "disagree": 0}, "on_each_pair's_order": {"agree": 3, "disagree": 0}, "mean_difference": 0.21, "mean_absolute_difference_as_percent_of_the_mean_size": 7.9, "mean_absolute_difference_in_changes_between_members_as_percent_of_their_mean_size": 34.5}, "LDA against r²SCAN+rVV10": {"on_each_member's_sign": {"agree": 3, "disagree": 0}, "on_each_pair's_order": {"agree": 3, "disagree": 0}, "mean_difference": 0.4, "mean_absolute_difference_as_percent_of_the_mean_size": 15.0, "mean_absolute_difference_in_changes_between_members_as_percent_of_their_mean_size": 55.2}}}, {"quantity": "the wurtzite phase's d33 with its plane clamped, in pm/V", "methods_and_checks": ["DFT, for one domain at 0 K, from structures that the learned potential PET-MAD proposed. Each functional has its own relaxations. Against measurements, the constants d of stress-free cells in r²SCAN+rVV10 had errors of −22 to +28% (9 values) in AlN and its alloys."], "members": [{"member": "n = 0 (Al32Sc16N48)", "r²SCAN+rVV10": 12.06, "r²SCAN": 11.32, "PBEsol": 14.52, "LDA": 15.29, "HSE06": 12.17}, {"member": "n = 1 (Al29Sc16Mg3N47)", "r²SCAN+rVV10": 14.8, "r²SCAN": 13.86, "PBEsol": 18.2, "LDA": 19.29, "HSE06": 14.74}, {"member": "n = 2 (Al26Sc16Mg6N46)", "r²SCAN+rVV10": 18.17, "r²SCAN": 16.97, "PBEsol": 23.85, "LDA": 25.79, "HSE06": 17.68}, {"member": "n = 3 (Al23Sc16Mg9N45)", "r²SCAN+rVV10": 25.7, "r²SCAN": 23.06, "HSE06": 29.51}], "agreement": {"margin": 0.05, "all methods": {"on_each_member's_sign": {"agree": 4, "disagree": 0}, "on_each_pair's_order": {"agree": 6, "disagree": 0}}, "r²SCAN against r²SCAN+rVV10": {"on_each_member's_sign": {"agree": 4, "disagree": 0}, "on_each_pair's_order": {"agree": 6, "disagree": 0}, "mean_difference": -1.38, "mean_absolute_difference_as_percent_of_the_mean_size": 7.8, "mean_absolute_difference_in_changes_between_members_as_percent_of_their_mean_size": 13.5}, "HSE06 against r²SCAN+rVV10": {"on_each_member's_sign": {"agree": 4, "disagree": 0}, "on_each_pair's_order": {"agree": 6, "disagree": 0}, "mean_difference": 0.842, "mean_absolute_difference_as_percent_of_the_mean_size": 6.3, "mean_absolute_difference_in_changes_between_members_as_percent_of_their_mean_size": 29.5}, "PBEsol against r²SCAN+rVV10": {"on_each_member's_sign": {"agree": 3, "disagree": 0}, "on_each_pair's_order": {"agree": 3, "disagree": 0}, "mean_difference": 3.85, "mean_absolute_difference_as_percent_of_the_mean_size": 25.6, "mean_absolute_difference_in_changes_between_members_as_percent_of_their_mean_size": 52.7}, "LDA against r²SCAN+rVV10": {"on_each_member's_sign": {"agree": 3, "disagree": 0}, "on_each_pair's_order": {"agree": 3, "disagree": 0}, "mean_difference": 5.11, "mean_absolute_difference_as_percent_of_the_mean_size": 34.1, "mean_absolute_difference_in_changes_between_members_as_percent_of_their_mean_size": 71.8}}}, {"quantity": "the wurtzite phase's thickness coupling kt², in %", "methods_and_checks": ["DFT, for one domain at 0 K, from structures that the learned potential PET-MAD proposed. Each functional has its own relaxations. Against measurements, the coupling of stress-free cells in r²SCAN+rVV10 had errors of −4 to +94% (7 values) in AlN and its alloys."], "members": [{"member": "n = 0 (Al32Sc16N48)", "r²SCAN+rVV10": 21.0, "r²SCAN": 19.3, "PBEsol": 24.0, "LDA": 26.4, "HSE06": 21.4}, {"member": "n = 1 (Al29Sc16Mg3N47)", "r²SCAN+rVV10": 25.0, "r²SCAN": 23.1, "PBEsol": 28.8, "LDA": 31.5, "HSE06": 25.2}, {"member": "n = 2 (Al26Sc16Mg6N46)", "r²SCAN+rVV10": 27.9, "r²SCAN": 25.8, "PBEsol": 33.7, "LDA": 37.1, "HSE06": 27.4}, {"member": "n = 3 (Al23Sc16Mg9N45)", "r²SCAN+rVV10": 36.0, "r²SCAN": 34.5, "HSE06": 39.7}], "agreement": {"margin": 0.15, "all methods": {"on_each_member's_sign": {"agree": 4, "disagree": 0}, "on_each_pair's_order": {"agree": 6, "disagree": 0}}, "r²SCAN against r²SCAN+rVV10": {"on_each_member's_sign": {"agree": 4, "disagree": 0}, "on_each_pair's_order": {"agree": 6, "disagree": 0}, "mean_difference": -1.8, "mean_absolute_difference_as_percent_of_the_mean_size": 6.6, "mean_absolute_difference_in_changes_between_members_as_percent_of_their_mean_size": 4.2}, "HSE06 against r²SCAN+rVV10": {"on_each_member's_sign": {"agree": 4, "disagree": 0}, "on_each_pair's_order": {"agree": 6, "disagree": 0}, "mean_difference": 0.95, "mean_absolute_difference_as_percent_of_the_mean_size": 4.4, "mean_absolute_difference_in_changes_between_members_as_percent_of_their_mean_size": 26.7}, "PBEsol against r²SCAN+rVV10": {"on_each_member's_sign": {"agree": 3, "disagree": 0}, "on_each_pair's_order": {"agree": 3, "disagree": 0}, "mean_difference": 4.2, "mean_absolute_difference_as_percent_of_the_mean_size": 17.1, "mean_absolute_difference_in_changes_between_members_as_percent_of_their_mean_size": 40.6}, "LDA against r²SCAN+rVV10": {"on_each_member's_sign": {"agree": 3, "disagree": 0}, "on_each_pair's_order": {"agree": 3, "disagree": 0}, "mean_difference": 7.03, "mean_absolute_difference_as_percent_of_the_mean_size": 28.6, "mean_absolute_difference_in_changes_between_members_as_percent_of_their_mean_size": 55.1}}}, {"quantity": "the wurtzite phase's C33, in GPa", "methods_and_checks": ["DFT, for one domain at 0 K, from structures that the learned potential PET-MAD proposed. Each functional has its own relaxations. Against measurements, the stiffness of stress-free cells in r²SCAN+rVV10 had errors of −16 to +14% (19 values) in AlN and its alloys."], "members": [{"member": "n = 0 (Al32Sc16N48)", "r²SCAN+rVV10": 209.0, "r²SCAN": 213.0, "PBEsol": 185.0, "LDA": 187.0, "HSE06": 208.0}, {"member": "n = 1 (Al29Sc16Mg3N47)", "r²SCAN+rVV10": 181.0, "r²SCAN": 185.0, "PBEsol": 157.0, "LDA": 158.0, "HSE06": 181.0}, {"member": "n = 2 (Al26Sc16Mg6N46)", "r²SCAN+rVV10": 155.0, "r²SCAN": 158.0, "PBEsol": 129.0, "LDA": 128.0, "HSE06": 156.0}, {"member": "n = 3 (Al23Sc16Mg9N45)", "r²SCAN+rVV10": 113.0, "r²SCAN": 117.0, "HSE06": 111.0}], "agreement": {"margin": 1.5, "all methods": {"on_each_member's_sign": {"agree": 4, "disagree": 0}, "on_each_pair's_order": {"agree": 6, "disagree": 0}}, "r²SCAN against r²SCAN+rVV10": {"on_each_member's_sign": {"agree": 4, "disagree": 0}, "on_each_pair's_order": {"agree": 6, "disagree": 0}, "mean_difference": 3.75, "mean_absolute_difference_as_percent_of_the_mean_size": 2.3, "mean_absolute_difference_in_changes_between_members_as_percent_of_their_mean_size": 1.0}, "HSE06 against r²SCAN+rVV10": {"on_each_member's_sign": {"agree": 4, "disagree": 0}, "on_each_pair's_order": {"agree": 6, "disagree": 0}, "mean_difference": -0.5, "mean_absolute_difference_as_percent_of_the_mean_size": 0.6, "mean_absolute_difference_in_changes_between_members_as_percent_of_their_mean_size": 3.2}, "PBEsol against r²SCAN+rVV10": {"on_each_member's_sign": {"agree": 3, "disagree": 0}, "on_each_pair's_order": {"agree": 3, "disagree": 0}, "mean_difference": -24.7, "mean_absolute_difference_as_percent_of_the_mean_size": 13.6, "mean_absolute_difference_in_changes_between_members_as_percent_of_their_mean_size": 3.7}, "LDA against r²SCAN+rVV10": {"on_each_member's_sign": {"agree": 3, "disagree": 0}, "on_each_pair's_order": {"agree": 3, "disagree": 0}, "mean_difference": -24.0, "mean_absolute_difference_as_percent_of_the_mean_size": 13.2, "mean_absolute_difference_in_changes_between_members_as_percent_of_their_mean_size": 9.3}}}]}